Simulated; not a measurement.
{"formula": "Pr(HF)(BF4)2F", "space_group": "P2_1/m", "property": "lattice thermal conductivity", "of": {"temperature_K": 300}, "method": {"name": "harmonic phonons by finite displacements in r²SCAN", "program": "Our DFT code for the forces and phonopy 4.13 for the interpolation, with our own scripts for the force constants and sums", "known_error": "In our tests of r²SCAN, 11 of 136 crystals with a measured structure had an imaginary mode, and in 7 crystals whose lowest mode was at 20i to 73i cm⁻¹, VASP's lay within 9 cm⁻¹ of it."}, "notes": ["Wavevectors q are in the reciprocal axes of the conventional cell.", "Our tests of these vibrations against measurement had no crystal with a partly filled 4f shell in the core.", "The remaining notes are on the crystal's structure and ground state.", "Pr is calculated as trivalent, with its 4f electrons held in the core, so their moment and levels are left out. Its PAW file is pslibrary's, regenerated with an added f projector that was set by agreement with VASP.", "Pr's filled 4f level can really lie above the anions' bands, and narrow the gap greatly.", "The gap in r²SCAN is usually too narrow, unless a real 4f level lies inside it."], "caution": "Some of these results are doubtful; see the notes after them.", "values": {"conductivity_W_per_m_K": null}, "structure": {"cell": {"a": 7.192, "b": 5.928, "c": 8.756, "beta": 112.88}, "sites": [["Pr", "2e", 0.2357, 0.25, 0.1582], ["B", "2e", 0.4219, 0.25, 0.8107], ["B", "2e", 0.739, 0.25, 0.5493], ["H", "2e", 0.9453, 0.25, 0.3636], ["F", "2a", 0, 0, 0], ["F", "2e", 0.2809, 0.25, 0.8868], ["F", "2e", 0.33, 0.25, 0.6428], ["F", "2e", 0.5757, 0.25, 0.3959], ["F", "2e", 0.9192, 0.25, 0.525], ["F", "2e", 0.9522, 0.25, 0.2561], ["F", "4f", 0.2695, 0.5575, 0.3605], ["F", "4f", 0.4527, 0.5573, 0.1322]], "relaxed_in": "r²SCAN", "starting_structure": "a calculated one from the Materials Project"}, "ground_state": {"method": "r²SCAN", "program": "our DFT code", "energy_above_hull_meV_per_atom": 0, "magnetic_order_without_4f_moments": "none"}, "notes_on_the_results": {"notes": ["No conductivity was calculated, since the Boltzmann equation needs every phonon to be real.", "There are imaginary modes at 1 of the 8 wavevectors that were calculated. The lowest calculated mode is 21i cm⁻¹ at q = (1/2, 0, 0). It has 99% of its kinetic energy on F. F moves furthest. So the crystal would probably distort at 0 K, unless zero-point motion prevents it. Heat can make such a structure stable, which harmonic phonons can't show."]}, "run_times": {"this_property": ["Our DFT code, r²SCAN single point (28 atoms, 48 k-points): 25 s on 4 vCPUs (AMD EPYC).", "Our DFT code, r²SCAN single point, 219 runs: from 8 s (28 atoms, 48 k-points) to 50 s (56 atoms, 24 k-points) on 16 vCPUs, summing to 80 min.", "Our DFT code, r²SCAN DFPT permittivity and Born charges with their ground state (28 atoms, 30 k-points): 1.8 min on 16 vCPUs (AMD EPYC).", "phonopy, phonon spectrum and thermal properties from given force constants (28 atoms): 24 s on 4 vCPUs (Intel Xeon).", "phonopy, phonon density of states from given force constants (28 atoms): 7 s on 4 vCPUs (Intel Xeon).", "Together these used 22 vCPU-hours."]}}